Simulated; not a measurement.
{"material": "amorphous Al₇₈Hf₁₁Ti₁₁ oxide", "family": "amorphous high-κ oxides", "design": {"base": "Al", "second": "Hf", "second_percent": 11, "third": "Ti", "third_percent": 11, "fourth": null, "fourth_percent": 0, "nitrogen": 0}, "nominal_atomic_percent": {"Al": 29.89, "Hf": 4.21, "O": 61.69, "Ti": 4.21}, "method": "The learned potential PET-MAD-S 1.6 cooled 6 melts of about 100 atoms (starting temperature 3000 to 3400 K) at 65 to 75 K/ps, with its pressure corrected to DFT's, to 45% of their starting temperature, and then to 300 K in a few ps. r²SCAN+rVV10 then relaxed each glass's atoms and volume at 0 K. Springs kept the hot anions from pairing. So fast a quench leaves more disorder than a real glass has, and the composition may really crystallise or unmix. VASP then calculated the cells in r²SCAN+rVV10 at one k-point, without spin. A cell counts as relaxed if no force is over 0.15 eV/Å. A learned potential proposes how the ions follow a strain or a field, and directions in which it slides are pinned. That can leave one cell's modulus a fifth too high. The moduli are Voigt's averages, an upper bound. Neighbours are counted within 1.32 times the cation's usual distance to its three nearest anions, and their means are over the cations. The mean bond length averages each kind of bond's median. The formation energy is from the elements' crystals and molecules, whose runs had their own cutoff and k-meshes, with no correction. The electrons' responses are plain r²SCAN's. The spectrum is of independent electrons on a finer mesh, with the empty bands raised by HSE06's shift. Tauc's line is fitted where α is 30,000 to 100,000 per cm, and no gap is given where it ends well below the cells' lowest transitions. The index is at 633 nm, from ε∞ in a finite field, with that spectrum's dispersion.", "check_against_measurements": {"summary": "Against measurements on dense films and bulk glasses of oxides and oxynitrides, this method's mean error, and its root-mean-square error in a change, were: density 1% low and 5% (45 cases); Young's modulus 18% low and 21% (29 cases); index 1% high and 3% (34 cases); dielectric constant κ 3% low and 37% (76 cases); Tauc gap 13% low and 23% (31 cases, and 1 with no value). Over amorphous materials of all sorts, they were 1% high and 2% for 50 bond lengths, and 1% high and 13% for 53 coordination numbers. No formation energy or thermal conductivity was compared.", "properties": {"density": {"bar": "met", "least_change_taken_as_resolved": "12%"}, "Young's modulus": {"bar": "missed, with an error in a change of 21% (23% among films), against a bar of 11% and 64% for predicting no change", "least_change_taken_as_resolved": "26%"}, "refractive index": {"bar": "missed, with an error in a change of 4.1% among films, against a bar of 3.5% and 19% for predicting no change", "least_change_taken_as_resolved": "7%"}, "dielectric constant κ": {"bar": "missed, with an error in a change of 37% (45% among films), against a bar of 15% and 90% for predicting no change", "least_change_taken_as_resolved": "57%"}, "Tauc gap": {"bar": "missed, with an error in a change of 23%, against a bar of 9% and 39% for predicting no change", "least_change_taken_as_resolved": "26%"}, "mean bond length": {"bar": "missed, with an error in a change of 2.7% among films, against a bar of 2% and 22% for predicting no change", "least_change_taken_as_resolved": "4%"}, "mean coordination number": {"bar": "missed, with an error in a change of 13% (15% among films), against a bar of 10% and 69% for predicting no change", "least_change_taken_as_resolved": "17%"}}}, "density_g_per_cm3": {"mean": 4.209, "standard_error": 0.037, "cells": 6}, "youngs_modulus_gpa": {"mean": 152.55, "standard_error": 8.635, "cells": 6}, "refractive_index": {"mean": 1.829, "standard_error": 0.011, "cells": 4}, "static_dielectric_constant": {"mean": 11.314, "standard_error": 0.605, "cells": 4}, "tauc_gap_ev": {"mean": 4.502, "standard_error": 0.061, "cells": 4}, "mean_coordination": {"mean": 4.974, "standard_error": 0.041, "cells": 6}, "mean_bond_length_angstrom": {"mean": 1.874, "standard_error": 0.003, "cells": 6}, "formation_energy_ev_per_atom": {"mean": -3.298, "standard_error": 0.005, "cells": 6}, "reuss_lower_bound_on_youngs_modulus_gpa": 126.718, "neighbours": {"Al": {"O": {"number": 4.678, "median_distance_angstrom": 1.813}}, "Hf": {"O": {"number": 6.72, "median_distance_angstrom": 2.12}}, "O": {"Al": {"number": 2.276, "median_distance_angstrom": 1.813}, "Hf": {"number": 0.454, "median_distance_angstrom": 2.12}, "Ti": {"number": 0.362, "median_distance_angstrom": 1.946}}, "Ti": {"O": {"number": 5.36, "median_distance_angstrom": 1.946}}}, "spectrum": {"note": "Near and below the gap it includes the defect states that so fast a quench leaves.", "photon_energy_ev": [3.5, 4.0, 4.5, 5.0, 5.5, 6.0, 6.5, 7.0, 7.5], "epsilon_2": [0.0, 0.001, 0.054, 0.192, 0.643, 1.127, 1.076, 1.273, 1.74]}, "notes_on_the_results": {"remarks": ["HSE06's highest filled and lowest empty levels at Γ, which may be a defect's, lie 3.80, 4.26, 4.28, 3.97 eV apart in the cells. It puts the six levels on each side of the gap 1.32 eV further apart, on average, than r²SCAN does.", "Tauc's line is fitted to the cells' mean r²SCAN spectrum of independent electrons, raised by that much, where α is 30,000 to 100,000 cm⁻¹. α first reaches 10,000 cm⁻¹ at 4.75 eV and 100,000 cm⁻¹ at 5.65 eV.", "The cells' own indices are 1.851, 1.845, 1.804, 1.816, and those cells' mean density is 4.209 g/cm³."]}, "run_times": ["melt and quench on the learned potential PET-MAD-S 1.6 (with VASP's single points, to correct its pressure), 6 runs (99 to 102 atoms): 4,633 to 5,154 s each on 4 vCPUs (AMD EPYC, Intel Xeon).", "r²SCAN+rVV10 relaxation in VASP, 6 runs (99 to 102 atoms): 173 to 765 s each on 16 vCPUs (AMD EPYC, Intel Xeon).", "r²SCAN response to a field in VASP, 4 runs (99 to 102 atoms): 900 to 1,780 s each on 16 vCPUs (AMD EPYC).", "r²SCAN+rVV10 force constants in VASP, 4 runs (99 to 102 atoms): 479 to 1,392 s each on 16 vCPUs (AMD EPYC).", "r²SCAN+rVV10 elastic constants in VASP, 6 runs (99 to 102 atoms): 659 to 1,935 s each on 16 vCPUs (AMD EPYC, Intel Xeon).", "HSE06 levels in VASP, 4 runs (99 to 102 atoms): 135 to 185 s each on 16 vCPUs (AMD EPYC).", "r²SCAN optical spectrum in VASP, 4 runs (99 to 102 atoms): 279 to 729 s each on 16 vCPUs (AMD EPYC, Intel Xeon)."]}